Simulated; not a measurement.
{"material": "P4/mmm CuAu(101) on Pm-3m Ca₃PN(110)", "family": "metals on semiconductors and insulators", "design": {"substrate": "Ca3PN", "film": "CuAu", "fit": 1}, "method": "One abrupt interface between two stoichiometric slabs in vacuum, at 0 K, with the film strained to the substrate. Indices are on the axes of each space group's standard setting. Each crystal was relaxed beforehand in r²SCAN+rVV10 in VASP. The learned potential PET-MAD ranked its faces and endings, and with D3 chose the arrangement, and but for magnetic metals and some other magnets set the film's thinning and inner displacements and each slab's far face, which DFT holds as they are. r²SCAN+rVV10 in our DFT code (PAW, 480 eV, dipole correction) relaxed up to 6 Å on each side of the interface, and the same atoms of each slab alone, for up to three pairs of endings. The values are those of the pair with the highest work of separation less the cost of its two cuts, which is the potential's less what the bare slabs gain in DFT. Band edges are those of the unstrained bulk crystals in HSE06, plus any spin–orbit shift from r²SCAN in VASP, lined up by the atoms' potentials in each slab's middle, and followed to the interface along any field there.", "check_against_measurements": {"summary": "The barriers were compared with published measurements on 249 pairs, whatever face was measured and with a pair's two barriers related by its measured gap, and were 0.45 eV off for electrons and 0.53 for holes (root mean square), with the largest misses on wide gaps. Their differences between two substrates under one metal beat predicting none, though for electrons only narrowly without the gaps of over 5 eV, but those between two metals on one substrate didn't: they were 0.44 eV off against 0.38, though 70% of those measured at 0.2 eV or more had the right sign. The works were compared with those of 62 pairs, mostly from liquid drops on ceramics or glass and then raised by 28% (the median by which the solid metals' calculated surface energies exceed their liquids' measured surface tensions), and were 0.76 J/m² too high on average, most of all on nitrides, SiC and diamond, and their differences were worse than predicting none (1.04 against 0.54 J/m²). The dipole is unchecked. Where two metals' barriers were calculated to differ by 0.65 eV or more, the measured difference was typically a third of that, so a ranking of metals is the calculation's, and may not hold in real contacts. The 25 electron barriers that were calculated at 0.6 eV or less, with 1.5 eV or more for holes, were 0.5 eV too low on average. About a fifth of the library was added after this comparison: most of its magnets, ordered alloys and semimetals, every crystal of over 24 atoms, and those with Pr, Nd or a noble gas. Eleven electron barriers with those metals, seven of them Cr's, were then 0.77 eV off, or 0.43 without Cr on BN, which was 2.2 eV too low. Three more were stopped unfinished.", "properties": {"electron barrier": {"bar": "missed, with an error in a change of substrate of 0.63 eV, against a bar of 0.40 and 1.31 for predicting no change", "least_change_taken_as_resolved": "0.65 eV"}, "hole barrier": {"bar": "missed, with an error in a change of substrate of 0.80 eV, against a bar of 0.40 and 1.71 for predicting no change", "least_change_taken_as_resolved": "0.8 eV"}}, "failed": {"a barrier's change between two metals on one substrate": "an error of 0.44 eV, against a bar of 0.40 and 0.38 for predicting no change", "work of separation": "an error in a change of 1.04 J/m², against a bar of 0.45 and 0.54 for predicting no change"}}, "warnings": ["Nothing tests how far the two crystals would react in time, or whether this interface could be grown. Other faces, endings or oxygen contents can give very different values."], "caution": "Some of these results are doubtful; see the notes after them.", "substrate": {"formula": "Ca3PN", "space_group": "Pm-3m", "face": "(110)", "cells_in_the_ending": 1, "outer_planes_before_relaxing": "Ca, CaPN at 1.7 Å (the cut goes through a plane of Ca₂, and leaves it partly filled, with Ca)", "on_the_relaxed_bare_face": "each element's outermost atom lies at a depth of 0.0 Å for Ca, 1.0 Å for N and 1.3 Å for P", "hse06_gap_eV": 1.62, "r2scan_rvv10_gap_without_spin_orbit_coupling_eV": 1.11, "spin_orbit_coupling_included": false, "bare_ionisation_energy_eV": 2.2, "bare_electron_affinity_eV": 0.58}, "film": {"formula": "CuAu", "space_group": "P4/mmm", "face": "(101)", "cells_in_the_ending": 1, "outer_planes_before_relaxing": "CuAu, CuAu at 2.2 Å", "on_the_relaxed_bare_face": "each element's outermost atom lies at a depth of 0.0 Å for Au and 0.1 Å for Cu", "note": "The lattice lengths are the unstrained crystal's, and the bare levels the strained film's.", "bare_work_function_eV": 5.0}, "fit": "7 cells of CuAu(101) on 3 of Ca₃PN(110), with [10-1] along [001], in 93.6 Å² and 189 atoms; the film is strained by +4.7% and −1.8% in the plane and −0.3% along its normal", "values": {"electron_barrier_eV": 1.65, "hole_barrier_eV": -0.03, "work_of_separation_J_per_m2": 1.19, "shortest_distance_across_A": 2.69, "interface_dipole_eV": 2.77}, "standard_errors": {"electron_barrier_eV": 0.2, "hole_barrier_eV": 0.2, "interface_dipole_eV": 0.2}, "definitions": {"electron_barrier_eV": "The substrate's conduction edge less the Fermi level.", "hole_barrier_eV": "The Fermi level less the substrate's valence edge.", "work_of_separation_J_per_m2": "The energy to part the interface into two relaxed slabs, with the film still strained.", "shortest_distance_across_A": "The shortest distance between an atom of the substrate and one of the film.", "interface_dipole_eV": "How far joining raises the film's levels against the substrate's, from where a common vacuum level puts them.", "standard_errors": "Rough allowances for tied endings, a field in a slab, charge in r²SCAN's bands or a semimetal's gap on the k-mesh. They aren't statistical, and leave out the method's own error."}, "search": ["the learned potential PET-MAD, with D3's dispersion, relaxed 32 placings, and has a work of separation of 1.38 J/m² for this one", "Ca₃PN ends, before relaxing and in one cell of its face, in Ca, CaPN at 1.7 Å (the cut goes through a plane of Ca₂, and leaves it partly filled, with Ca)", "CuAu ends, before relaxing and in one cell of its face, in CuAu, CuAu at 2.2 Å", "CuAu's (101) is (111) on the fcc-like axes that are often used for it"], "other_endings": [], "bonding": "shortest distance across 2.69 Å (Cu–Ca, the film's atom first); contacts within 1.17 times their covalent radii and 0.7 Å of both atoms' shortest: Cu–Ca 5.3 per nm² at 2.69–3.17 Å, Au–Ca 9.6 per nm² at 3.01–3.50 Å", "structure": {"cell_A": [[4.697, 0.0, 0.0], [0.0, 19.929, 0.0], [0.0, 0.0, 50.4]], "symbols": "Ca Ca P N Ca Ca Ca P N Ca Ca Ca P N Ca Ca Ca P N Ca Ca Ca P N Ca Ca Ca P N Ca Ca Ca P N Ca Ca Ca P N Ca Ca Ca P N Ca Ca Ca P N Ca Ca Ca P N Ca Ca Ca P N Ca Ca Ca P N Ca Ca Ca P N Ca Ca Ca P N Ca Ca Ca P N Ca Ca Ca P N Ca Ca Ca P N Ca Ca Ca P N Ca Ca Ca P N Ca Ca Ca P N Ca Cu Au Cu Au Cu Au Cu Au Cu Au Cu Au Cu Au Cu Au Cu Au Cu Au Cu Au Cu Au Cu Au Cu Au Cu Au Cu Au Cu Au Cu Au Cu Au Cu Au Cu Au Cu Au Cu Au Cu Au Cu Au Cu Au Cu Au Cu Au Cu Au Cu Au Cu Au Cu Au Cu Au Cu Au Cu Au Cu Au Cu Au Cu Au Cu Au Cu Au Cu Au Cu Au", "substrate_atoms": 105, "positions_from_the_learned_potential_A": [[2.34, 5.43, 7.45], [4.69, 3.08, 8.48], [4.69, 19.81, 8.8], [2.34, 3.47, 8.51], [2.35, 1.42, 9.97], [2.35, 4.7, 10.48], [4.7, 0.04, 11.88], [4.69, 3.27, 11.94], [2.35, 19.91, 11.87], [2.35, 4.98, 13.52], [2.35, 1.66, 13.52], [0.0, 3.32, 15.18], [0.0, 0.0, 15.18], [2.35, 3.32, 15.18], [2.35, 1.66, 16.84], [2.35, 4.98, 16.84], [0.0, 0.0, 18.5], [0.0, 3.32, 18.5], [2.35, 0.0, 18.5], [2.35, 4.98, 20.16], [2.35, 1.66, 20.16], [0.0, 3.32, 21.82], [0.0, 0.0, 21.82], [2.35, 3.32, 21.82], [2.35, 1.66, 23.49], [2.35, 4.98, 23.49], [0.0, 0.04, 25.19], [4.69, 3.31, 24.91], [2.35, 19.91, 25.14], [2.35, 4.66, 26.6], [2.35, 1.42, 27.12], [0.0, 2.99, 29.01], [0.0, 19.81, 28.16], [2.34, 3.41, 28.53], [2.34, 5.49, 29.6], [2.34, 12.08, 7.45], [4.69, 9.73, 8.48], [4.69, 6.52, 8.8], [2.34, 10.11, 8.51], [2.35, 8.06, 9.97], [2.35, 11.34, 10.48], [4.7, 6.69, 11.88], [4.69, 9.92, 11.94], [2.35, 6.62, 11.87], [2.35, 11.63, 13.52], [2.35, 8.3, 13.52], [0.0, 9.96, 15.18], [0.0, 6.64, 15.18], [2.35, 9.96, 15.18], [2.35, 8.3, 16.84], [2.35, 11.63, 16.84], [0.0, 6.64, 18.5], [0.0, 9.96, 18.5], [2.35, 6.64, 18.5], [2.35, 11.63, 20.16], [2.35, 8.3, 20.16], [0.0, 9.96, 21.82], [0.0, 6.64, 21.82], [2.35, 9.96, 21.82], [2.35, 8.3, 23.49], [2.35, 11.63, 23.49], [4.7, 6.67, 25.15], [4.69, 9.95, 24.9], [2.34, 6.61, 25.12], [2.35, 11.29, 26.61], [2.34, 8.06, 27.05], [4.69, 9.48, 29.0], [4.69, 6.51, 28.11], [2.34, 9.98, 28.51], [2.34, 12.02, 29.62], [2.34, 18.72, 7.45], [4.69, 16.37, 8.48], [4.69, 13.17, 8.8], [2.34, 16.76, 8.51], [2.35, 14.71, 9.97], [2.35, 17.98, 10.48], [4.7, 13.33, 11.88], [4.69, 16.56, 11.94], [2.35, 13.27, 11.87], [2.35, 18.27, 13.52], [2.35, 14.95, 13.52], [0.0, 16.61, 15.18], [0.0, 13.29, 15.18], [2.35, 16.61, 15.18], [2.35, 14.95, 16.84], [2.35, 18.27, 16.84], [0.0, 13.29, 18.5], [0.0, 16.61, 18.5], [2.35, 13.29, 18.5], [2.35, 18.27, 20.16], [2.35, 14.95, 20.16], [0.0, 16.61, 21.82], [0.0, 13.29, 21.82], [2.35, 16.61, 21.82], [2.35, 14.95, 23.49], [2.35, 18.27, 23.49], [0.0, 13.32, 25.17], [4.69, 16.59, 24.9], [2.35, 13.25, 25.13], [2.35, 17.94, 26.59], [2.35, 14.68, 27.1], [0.02, 16.17, 28.95], [4.69, 13.15, 28.15], [2.36, 16.64, 28.48], [2.35, 18.7, 29.6], [2.49, 17.83, 42.86], [0.07, 19.26, 42.95], [4.32, 17.83, 40.74], [1.96, 19.26, 40.7], [1.48, 17.83, 38.53], [3.83, 19.25, 38.53], [3.25, 17.85, 36.38], [0.92, 19.26, 36.34], [0.39, 17.86, 34.15], [2.79, 19.26, 34.19], [2.07, 17.72, 32.21], [4.59, 19.25, 31.84], [2.49, 0.75, 42.86], [0.07, 2.18, 42.95], [4.32, 0.75, 40.74], [1.96, 2.17, 40.7], [1.48, 0.75, 38.53], [3.83, 2.17, 38.53], [3.26, 0.76, 36.37], [0.9, 2.18, 36.33], [0.42, 0.72, 34.13], [2.78, 2.18, 34.2], [2.17, 0.76, 32.06], [4.58, 2.14, 31.94], [2.49, 3.6, 42.86], [0.07, 5.02, 42.95], [4.32, 3.59, 40.74], [1.96, 5.02, 40.7], [1.48, 3.6, 38.53], [3.83, 5.02, 38.53], [3.26, 3.61, 36.36], [0.91, 5.02, 36.32], [0.43, 3.61, 34.11], [2.79, 5.0, 34.14], [2.21, 3.5, 31.92], [4.63, 4.99, 31.84], [2.49, 6.44, 42.86], [0.07, 7.87, 42.95], [4.32, 6.44, 40.74], [1.96, 7.87, 40.7], [1.48, 6.44, 38.53], [3.83, 7.87, 38.53], [3.26, 6.43, 36.35], [0.9, 7.86, 36.32], [0.41, 6.44, 34.11], [2.83, 7.9, 34.21], [2.11, 6.55, 32.18], [4.53, 7.86, 31.83], [2.49, 9.29, 42.86], [0.07, 10.72, 42.95], [4.32, 9.29, 40.74], [1.96, 10.72, 40.7], [1.48, 9.29, 38.53], [3.83, 10.71, 38.53], [3.25, 9.28, 36.4], [0.89, 10.7, 36.32], [0.46, 9.27, 34.06], [2.8, 10.68, 34.22], [2.16, 9.33, 31.87], [4.53, 10.73, 31.88], [2.49, 12.14, 42.86], [0.07, 13.56, 42.95], [4.32, 12.14, 40.74], [1.96, 13.56, 40.7], [1.48, 12.14, 38.53], [3.83, 13.56, 38.53], [3.24, 12.13, 36.38], [0.9, 13.56, 36.33], [0.38, 12.16, 34.14], [2.82, 13.59, 34.23], [2.06, 12.17, 32.28], [4.51, 13.57, 31.79], [2.49, 14.98, 42.86], [0.07, 16.41, 42.95], [4.32, 14.98, 40.74], [1.96, 16.41, 40.7], [1.48, 14.98, 38.53], [3.83, 16.41, 38.53], [3.25, 14.97, 36.41], [0.88, 16.4, 36.33], [0.45, 14.95, 34.08], [2.79, 16.38, 34.27], [2.12, 14.99, 32.0], [4.48, 16.41, 31.94]], "relaxed_positions_A": [[2.34, 5.43, 7.45], [4.69, 3.08, 8.48], [4.69, 19.81, 8.8], [2.34, 3.47, 8.51], [2.35, 1.42, 9.97], [2.35, 4.7, 10.48], [4.7, 0.04, 11.88], [4.69, 3.27, 11.94], [2.35, 19.91, 11.87], [2.35, 4.98, 13.52], [2.35, 1.66, 13.52], [0.0, 3.32, 15.18], [0.0, 0.0, 15.18], [2.35, 3.32, 15.18], [2.35, 1.66, 16.84], [2.35, 4.98, 16.84], [0.0, 0.0, 18.5], [0.0, 3.32, 18.5], [2.35, 0.0, 18.5], [2.35, 4.98, 20.16], [2.35, 1.66, 20.16], [0.0, 3.32, 21.82], [0.0, 0.0, 21.82], [2.35, 3.32, 21.82], [2.35, 1.66, 23.49], [2.35, 4.98, 23.49], [-0.0, 0.04, 25.17], [4.7, 3.31, 24.94], [2.35, 19.9, 25.15], [2.35, 4.68, 26.62], [2.35, 1.45, 27.1], [-0.0, 2.98, 29.01], [-0.0, 19.82, 28.18], [2.35, 3.42, 28.54], [2.34, 5.5, 29.62], [2.34, 12.08, 7.45], [4.69, 9.73, 8.48], [4.69, 6.52, 8.8], [2.34, 10.11, 8.51], [2.35, 8.06, 9.97], [2.35, 11.34, 10.48], [4.7, 6.69, 11.88], [4.69, 9.92, 11.94], [2.35, 6.62, 11.87], [2.35, 11.63, 13.52], [2.35, 8.3, 13.52], [0.0, 9.96, 15.18], [0.0, 6.64, 15.18], [2.35, 9.96, 15.18], [2.35, 8.3, 16.84], [2.35, 11.63, 16.84], [0.0, 6.64, 18.5], [0.0, 9.96, 18.5], [2.35, 6.64, 18.5], [2.35, 11.63, 20.16], [2.35, 8.3, 20.16], [0.0, 9.96, 21.82], [0.0, 6.64, 21.82], [2.35, 9.96, 21.82], [2.35, 8.3, 23.49], [2.35, 11.63, 23.49], [4.69, 6.66, 25.14], [4.7, 9.95, 24.94], [2.35, 6.61, 25.13], [2.35, 11.3, 26.62], [2.34, 8.08, 27.05], [4.69, 9.5, 29.01], [4.69, 6.52, 28.13], [2.34, 9.99, 28.52], [2.34, 12.04, 29.63], [2.34, 18.72, 7.45], [4.69, 16.37, 8.48], [4.69, 13.17, 8.8], [2.34, 16.76, 8.51], [2.35, 14.71, 9.97], [2.35, 17.98, 10.48], [4.7, 13.33, 11.88], [4.69, 16.56, 11.94], [2.35, 13.27, 11.87], [2.35, 18.27, 13.52], [2.35, 14.95, 13.52], [0.0, 16.61, 15.18], [0.0, 13.29, 15.18], [2.35, 16.61, 15.18], [2.35, 14.95, 16.84], [2.35, 18.27, 16.84], [0.0, 13.29, 18.5], [0.0, 16.61, 18.5], [2.35, 13.29, 18.5], [2.35, 18.27, 20.16], [2.35, 14.95, 20.16], [0.0, 16.61, 21.82], [0.0, 13.29, 21.82], [2.35, 16.61, 21.82], [2.35, 14.95, 23.49], [2.35, 18.27, 23.49], [-0.0, 13.31, 25.17], [4.7, 16.59, 24.93], [2.35, 13.25, 25.15], [2.35, 17.95, 26.6], [2.35, 14.71, 27.09], [0.0, 16.18, 28.97], [4.69, 13.17, 28.18], [2.35, 16.66, 28.49], [2.34, 18.72, 29.61], [2.48, 17.83, 42.88], [0.05, 19.26, 42.97], [4.3, 17.83, 40.76], [1.94, 19.26, 40.72], [1.47, 17.83, 38.55], [3.82, 19.25, 38.55], [3.23, 17.85, 36.4], [0.9, 19.26, 36.35], [0.41, 17.86, 34.15], [2.8, 19.26, 34.21], [2.1, 17.72, 32.22], [4.6, 19.25, 31.85], [2.48, 0.75, 42.88], [0.05, 2.18, 42.97], [4.3, 0.75, 40.76], [1.94, 2.17, 40.72], [1.47, 0.75, 38.55], [3.82, 2.17, 38.55], [3.24, 0.75, 36.39], [0.88, 2.18, 36.33], [0.43, 0.72, 34.13], [2.79, 2.18, 34.22], [2.18, 0.76, 32.08], [4.58, 2.15, 31.96], [2.48, 3.6, 42.88], [0.05, 5.02, 42.97], [4.3, 3.59, 40.76], [1.94, 5.02, 40.72], [1.47, 3.59, 38.55], [3.82, 5.02, 38.55], [3.25, 3.61, 36.38], [0.9, 5.02, 36.33], [0.44, 3.61, 34.12], [2.79, 5.0, 34.16], [2.21, 3.49, 31.96], [4.63, 5.0, 31.87], [2.48, 6.44, 42.88], [0.05, 7.87, 42.97], [4.3, 6.44, 40.76], [1.94, 7.87, 40.72], [1.47, 6.44, 38.55], [3.82, 7.87, 38.55], [3.24, 6.43, 36.37], [0.88, 7.87, 36.33], [0.41, 6.44, 34.12], [2.84, 7.9, 34.24], [2.11, 6.57, 32.2], [4.53, 7.86, 31.85], [2.48, 9.29, 42.88], [0.05, 10.72, 42.97], [4.3, 9.29, 40.76], [1.94, 10.71, 40.72], [1.47, 9.29, 38.55], [3.82, 10.71, 38.55], [3.23, 9.29, 36.42], [0.86, 10.7, 36.32], [0.48, 9.27, 34.06], [2.81, 10.69, 34.24], [2.17, 9.33, 31.92], [4.54, 10.74, 31.89], [2.48, 12.14, 42.88], [0.05, 13.56, 42.97], [4.3, 12.14, 40.76], [1.94, 13.56, 40.72], [1.47, 12.14, 38.55], [3.82, 13.56, 38.55], [3.23, 12.13, 36.4], [0.88, 13.56, 36.34], [0.39, 12.16, 34.14], [2.84, 13.59, 34.25], [2.07, 12.18, 32.3], [4.53, 13.57, 31.78], [2.48, 14.98, 42.88], [0.05, 16.41, 42.97], [4.3, 14.98, 40.76], [1.94, 16.41, 40.72], [1.47, 14.98, 38.55], [3.82, 16.41, 38.55], [3.22, 14.97, 36.44], [0.85, 16.4, 36.32], [0.47, 14.94, 34.07], [2.81, 16.38, 34.29], [2.14, 14.99, 32.01], [4.5, 16.41, 31.96]], "largest_force_eV_per_A": 0.056}, "notes_on_the_results": {"known_limit": "Against measurements of liquid metals on crystals with a gap, this method's works of separation did worse than predicting no change. They are those of ideal, clean faces, and can be many times the measured ones, above all on diamond, SiC and nitrides. ", "warnings": ["Alone, the slab of Ca₃PN has states deep in its gap, as a face that isn't fully reconstructed does. Its bare levels, the dipole and the work may therefore be far from a real surface's, and so may the line-up where the crystals hardly bond.", "The Fermi level has reached r²SCAN's own valence band, whose carriers hold it back, so the barriers are less sure. The edges are read just behind the relaxed atoms.", "A negative barrier's size isn't reliable, since the edges were corrected after the charge had settled, and the k-mesh misses the band's extremum. It means that there is little or no barrier, and that the other is about the gap.", "The calculated cell of CuAu differs in shape from its measured one by over 5%, so the fit and the strains may not be the real crystal's."]}, "run_times": ["structure search with the learned potential PET-MAD and D3 (189 atoms): 214 s on 16 vCPUs (Intel Xeon).", "r²SCAN+rVV10 potentials and edges of a bulk crystal in our DFT code (5 atoms): 4 s on 16 vCPUs (AMD EPYC).", "HSE06 band edges of a bulk crystal in our DFT code (5 atoms): 7 s on 16 vCPUs (AMD EPYC).", "r²SCAN+rVV10 relaxation of a slab in our DFT code, 3 runs (84 to 189 atoms): 93 to 1,211 s each on 16 vCPUs (Intel Xeon).", "r²SCAN+rVV10 single point of a slab in our DFT code (189 atoms): 729 s on 60 vCPUs (Intel Xeon).", "r²SCAN+rVV10 single point of a slab in our DFT code, 2 runs (84 to 105 atoms): 191 to 221 s each on 16 vCPUs (AMD EPYC, Intel Xeon)."]}